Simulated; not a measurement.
{"formula": "SrRhIrB2", "space_group": "I-4m2", "property": "orbital make-up of the electronic states", "method": {"name": "r²SCAN, with Löwdin's projections of the states", "program": "our DFT code", "known_error": "In our tests on 61 crystals, our DFT code and VASP agreed within 0.05 eV on a centre and 1 point on a share nine times in ten, but another choice of orbitals often changes a share by 10 to 60% of itself, and typically moves a centre by 0.1 eV, or by 0.3 for an early metal's d and 0.7 for a metal's p."}, "notes": ["Our DFT code projects the states on free atoms' orbitals, made orthogonal by Löwdin's method, and our own script averages over energy, so counts and shares are approximate.", "A shell's centre is the mean energy of the middle 80% of its filled states, over all its element's atoms, and its marks are the means around their 10% and 90% points. Its count includes its share of the bonds, so a formally empty shell has one too.", "Energies are from the Fermi level, and states are counted down to −12 eV, or −17 for B 2p. A shell may have gaps between its marks, so its centre is a mean and needn't be a level. Weight in a distant band can pull a mark far out, and the centre too.", "Densities of states are of both spins, and are converged to about 5%, except beside narrow peaks and in dips. Those at the Fermi level are averaged over about 0.1 eV, so beside a steep edge they take in its tail.", "The rest of the states lies in shells that aren't named, such as most elements' outer s, or in no orbital, as between the atoms. Most metals' empty p shells aren't projected on, so their neighbours' counts and shares take in part of that weight.", "The empty d shell of Sr is projected on for the shares, and not for the counts.", "The d shell of Sr is wide enough to take in part of the neighbours' states, so its weight at the Fermi level can be too high.", "These states are calculated without spin–orbit coupling, which would split Ir 5d."], "values": {"filled_shells": {"Rh 4d": {"electrons_per_atom": 8.2, "centre_eV": -3.63, "lower_mark_eV": -6.7, "upper_mark_eV": -1.5}, "Ir 5d": {"electrons_per_atom": 7.9, "centre_eV": -3.95, "lower_mark_eV": -7.0, "upper_mark_eV": -1.6}, "B 2p": {"electrons_per_atom": 2.5, "centre_eV": -4.03, "lower_mark_eV": -6.5, "upper_mark_eV": -1.1}}, "states_at_the_fermi_level_per_eV_per_atom": 0.098, "mean_states_per_eV_per_atom_in_ranges_from_the_fermi_level": {"−1.5 to 0 eV": 0.34, "−0.3 to 0 eV": 0.16, "0 to 0.3 eV": 0.097, "0 to 1.5 eV": 0.3}, "shares_at_the_fermi_level_percent": {"B 2p": 36, "Sr 4d": 21, "Rh 4d": 18, "Ir 5d": 17, "the rest": 8}, "states_at_the_fermi_level_per_eV_per_atom_of_its_element": {"Sr 4d": 0.1, "Rh 4d": 0.086, "Ir 5d": 0.081, "B 2p": 0.088}}, "structure": {"cell": {"a": 3.905, "c": 10.606}, "sites": [["Sr", "2a", 0, 0, 0], ["Rh", "2c", 0, 0.5, 0.25], ["Ir", "2d", 0, 0.5, 0.75], ["B", "4e", 0, 0, 0.325]], "relaxed_in": "r²SCAN", "starting_structure": "a calculated one from the Alexandria database"}, "ground_state": {"method": "r²SCAN", "program": "our DFT code", "energy_above_hull_meV_per_atom": 51, "magnetic_order": "none"}, "notes_on_the_results": {"notes": ["Within 1.5 eV of the Fermi level the density of states, per eV and atom and averaged over about 0.1 eV, is highest (0.53) at the lower end of that range. Within 1.5 eV of the Fermi level it is lowest (0.075) at +0.05 eV."]}, "run_times": {"this_property": ["Our DFT code, r²SCAN single point with density of states, 2 runs (5 atoms, 10×10×10 k-mesh, 18×18×18 k-mesh for the density of states): 41 to 62 s each on 4 vCPUs (AMD EPYC).", "Of these, the runs added for the analysis of the shells (methods run: r²SCAN) used 2.7 vCPU-minutes.", "Of these, the runs added for the analysis of the Fermi level (methods run: r²SCAN) used 4.1 vCPU-minutes.", "A calculation may also rest on runs that weren't added for it."]}}